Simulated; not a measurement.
{"series": "A molecule breaks one of a surface atom's bonds (the etchant: HF; the surface: Si₀.₅Ge₀.₅(100), with OH on each dimer's Si and H on its Ge, on alternate sides of the row; the site: 4; the bond: to *GeH (a dimer bond); the atom's end groups: (OH); the atom's bonds to the solid: 3)", "what_changes": "the proton's relay", "about": "These values are gathered from the members' own records, and the series may have further members that aren't given here. A pair of members is compared in the methods that have both. The methods disagree on it if two put it in opposite orders, each by more than any stated margin, and it's otherwise too close to tell if one is within that margin. Signs are counted likewise. A percentage is null where the mean size is within the margin. Agreement between methods doesn't show that they're right.", "quantities": [{"quantity": "the barrier from the lowest earlier minimum on the surface to the saddle, in eV", "methods_and_checks": [{"for": ["HF"], "about": "Plane-wave PAW DFT on slabs in VASP 6.6.1, with no zero-point terms. A learned potential proposed the structures, r²SCAN+rVV10 converged them, and any other method is a single point on those. Where 17 saddles from the same search were set against experiments, mostly for small molecules on silicon and metals, r²SCAN+rVV10's energy from the gas was off by 0.38 eV on average (70% of their mean size), and too low in 16. Against seven measured activation energies of eliminations from silanes, halodisilanes and germanes in the gas, r²SCAN+rVV10 with zero-point terms was off by 0.18 eV on average (8%), and missed our mark on the changes between like reactions (0.28 eV off, or about 100% of their mean size). On those molecules ωB97M-V (7%) and CCSD(T) (5%) met our marks. The highest step of one atom's removal didn't predict the measured activation energies of eight whole etches of Si and SiO₂, and missed our mark. Three of those, all by halogens or their atoms, had a stage for which no path to a stable product was found, and the other five were off by 0.8 eV on average (about 80%). These checks, and any counts of repeated searches, are from calculations in our DFT code, another code. The quickest 26 of 28 steps that were searched afresh in both codes had the same sort of outcome, though in one a search found only a part of the path. Their r²SCAN+rVV10 barriers and other energies differed by a mean 0.018 eV (under 2%), and by at most 0.05 eV but for two reaction energies (0.13 and 0.28 eV), whose searches probably found different products. The other 2 weren't compared. RPBE has no dispersion term, so can put a state that dispersion binds, as it does a large adsorbed molecule, far too high. The methods' agreement is therefore also counted without it."}, {"for": ["H₂O", "none"], "about": "Plane-wave PAW DFT on slabs in VASP 6.6.1, with no zero-point terms. A learned potential proposed the structures, r²SCAN+rVV10 converged them, and any other method is a single point on those. Where 17 saddles from the same search were set against experiments, mostly for small molecules on silicon and metals, r²SCAN+rVV10's energy from the gas was off by 0.38 eV on average (70% of their mean size), and too low in 16. Against seven measured activation energies of eliminations from silanes, halodisilanes and germanes in the gas, r²SCAN+rVV10 with zero-point terms was off by 0.18 eV on average (8%), and missed our mark on the changes between like reactions (0.28 eV off, or about 100% of their mean size). On those molecules ωB97M-V (7%) and CCSD(T) (5%) met our marks. The highest step of one atom's removal didn't predict the measured activation energies of eight whole etches of Si and SiO₂, and missed our mark. Three of those, all by halogens or their atoms, had a stage for which no path to a stable product was found, and the other five were off by 0.8 eV on average (about 80%). These checks, and any counts of repeated searches, are from calculations in our DFT code, another code. The quickest 26 of 28 steps that were searched afresh in both codes had the same sort of outcome, though in one a search found only a part of the path. Their r²SCAN+rVV10 barriers and other energies differed by a mean 0.018 eV (under 2%), and by at most 0.05 eV but for two reaction energies (0.13 and 0.28 eV), whose searches probably found different products. The other 2 weren't compared. RPBE has no dispersion term, so can put a state that dispersion binds, as it does a large adsorbed molecule, far too high. The methods' agreement is therefore also counted without it. A value “on a cluster” is a hybrid's on the slab, corrected to the named method on a cluster that is cut from it, and so isn't independent of that hybrid's."}], "members": [{"member": "HF", "note": "Its own record lists a doubt.", "r²SCAN+rVV10": 1.54, "HSE06-D3(BJ)": 1.71, "rev-vdW-DF2": 1.46, "RPBE": 1.42}, {"member": "H₂O", "note": "Its own record lists a doubt.", "r²SCAN+rVV10": 0.91, "HSE06-D3(BJ)": 1.04, "rev-vdW-DF2": 0.88, "RPBE": 1.13}, {"member": "none", "note": "Its own record lists a doubt.", "r²SCAN+rVV10": 1.68, "HSE06-D3(BJ)": 1.79, "rev-vdW-DF2": 1.56, "RPBE": 1.63}], "agreement": {"margin": 0.03, "all methods but RPBE": {"on_each_member's_sign": {"agree": 3, "disagree": 0}, "on_each_pair's_order": {"agree": 3, "disagree": 0}}, "all methods": {"on_each_member's_sign": {"agree": 3, "disagree": 0}, "on_each_pair's_order": {"agree": 3, "disagree": 0}}, "HSE06-D3(BJ) against r²SCAN+rVV10": {"on_each_member's_sign": {"agree": 3, "disagree": 0}, "on_each_pair's_order": {"agree": 3, "disagree": 0}, "mean_difference": 0.137, "mean_absolute_difference_as_percent_of_the_mean_size": 9.9, "mean_absolute_difference_in_changes_between_members_as_percent_of_their_mean_size": 7.8}, "rev-vdW-DF2 against r²SCAN+rVV10": {"on_each_member's_sign": {"agree": 3, "disagree": 0}, "on_each_pair's_order": {"agree": 3, "disagree": 0}, "mean_difference": -0.0767, "mean_absolute_difference_as_percent_of_the_mean_size": 5.6, "mean_absolute_difference_in_changes_between_members_as_percent_of_their_mean_size": 11.7}, "RPBE against r²SCAN+rVV10": {"on_each_member's_sign": {"agree": 3, "disagree": 0}, "on_each_pair's_order": {"agree": 3, "disagree": 0}, "mean_difference": 0.0167, "mean_absolute_difference_as_percent_of_the_mean_size": 9.4, "mean_absolute_difference_in_changes_between_members_as_percent_of_their_mean_size": 44.2}}}, {"quantity": "the largest rise on the whole way from the reactants to the products, any desorption included, in eV", "methods_and_checks": [{"for": ["HF"], "about": "Plane-wave PAW DFT on slabs in VASP 6.6.1, with no zero-point terms. A learned potential proposed the structures, r²SCAN+rVV10 converged them, and any other method is a single point on those. Where 17 saddles from the same search were set against experiments, mostly for small molecules on silicon and metals, r²SCAN+rVV10's energy from the gas was off by 0.38 eV on average (70% of their mean size), and too low in 16. Against seven measured activation energies of eliminations from silanes, halodisilanes and germanes in the gas, r²SCAN+rVV10 with zero-point terms was off by 0.18 eV on average (8%), and missed our mark on the changes between like reactions (0.28 eV off, or about 100% of their mean size). On those molecules ωB97M-V (7%) and CCSD(T) (5%) met our marks. The highest step of one atom's removal didn't predict the measured activation energies of eight whole etches of Si and SiO₂, and missed our mark. Three of those, all by halogens or their atoms, had a stage for which no path to a stable product was found, and the other five were off by 0.8 eV on average (about 80%). These checks, and any counts of repeated searches, are from calculations in our DFT code, another code. The quickest 26 of 28 steps that were searched afresh in both codes had the same sort of outcome, though in one a search found only a part of the path. Their r²SCAN+rVV10 barriers and other energies differed by a mean 0.018 eV (under 2%), and by at most 0.05 eV but for two reaction energies (0.13 and 0.28 eV), whose searches probably found different products. The other 2 weren't compared. RPBE has no dispersion term, so can put a state that dispersion binds, as it does a large adsorbed molecule, far too high. The methods' agreement is therefore also counted without it."}, {"for": ["H₂O", "none"], "about": "Plane-wave PAW DFT on slabs in VASP 6.6.1, with no zero-point terms. A learned potential proposed the structures, r²SCAN+rVV10 converged them, and any other method is a single point on those. Where 17 saddles from the same search were set against experiments, mostly for small molecules on silicon and metals, r²SCAN+rVV10's energy from the gas was off by 0.38 eV on average (70% of their mean size), and too low in 16. Against seven measured activation energies of eliminations from silanes, halodisilanes and germanes in the gas, r²SCAN+rVV10 with zero-point terms was off by 0.18 eV on average (8%), and missed our mark on the changes between like reactions (0.28 eV off, or about 100% of their mean size). On those molecules ωB97M-V (7%) and CCSD(T) (5%) met our marks. The highest step of one atom's removal didn't predict the measured activation energies of eight whole etches of Si and SiO₂, and missed our mark. Three of those, all by halogens or their atoms, had a stage for which no path to a stable product was found, and the other five were off by 0.8 eV on average (about 80%). These checks, and any counts of repeated searches, are from calculations in our DFT code, another code. The quickest 26 of 28 steps that were searched afresh in both codes had the same sort of outcome, though in one a search found only a part of the path. Their r²SCAN+rVV10 barriers and other energies differed by a mean 0.018 eV (under 2%), and by at most 0.05 eV but for two reaction energies (0.13 and 0.28 eV), whose searches probably found different products. The other 2 weren't compared. RPBE has no dispersion term, so can put a state that dispersion binds, as it does a large adsorbed molecule, far too high. The methods' agreement is therefore also counted without it. A value “on a cluster” is a hybrid's on the slab, corrected to the named method on a cluster that is cut from it, and so isn't independent of that hybrid's."}], "members": [{"member": "HF", "note": "Its own record lists a doubt.", "r²SCAN+rVV10": 1.54, "HSE06-D3(BJ)": 1.71, "rev-vdW-DF2": 1.46, "RPBE": 1.42}, {"member": "H₂O", "note": "Its own record lists a doubt.", "r²SCAN+rVV10": 0.91, "HSE06-D3(BJ)": 1.04, "rev-vdW-DF2": 0.88, "RPBE": 1.13}, {"member": "none", "note": "Its own record lists a doubt.", "r²SCAN+rVV10": 1.68, "HSE06-D3(BJ)": 1.79, "rev-vdW-DF2": 1.56, "RPBE": 1.63}], "agreement": {"margin": 0.03, "all methods but RPBE": {"on_each_member's_sign": {"agree": 3, "disagree": 0}, "on_each_pair's_order": {"agree": 3, "disagree": 0}}, "all methods": {"on_each_member's_sign": {"agree": 3, "disagree": 0}, "on_each_pair's_order": {"agree": 3, "disagree": 0}}, "HSE06-D3(BJ) against r²SCAN+rVV10": {"on_each_member's_sign": {"agree": 3, "disagree": 0}, "on_each_pair's_order": {"agree": 3, "disagree": 0}, "mean_difference": 0.137, "mean_absolute_difference_as_percent_of_the_mean_size": 9.9, "mean_absolute_difference_in_changes_between_members_as_percent_of_their_mean_size": 7.8}, "rev-vdW-DF2 against r²SCAN+rVV10": {"on_each_member's_sign": {"agree": 3, "disagree": 0}, "on_each_pair's_order": {"agree": 3, "disagree": 0}, "mean_difference": -0.0767, "mean_absolute_difference_as_percent_of_the_mean_size": 5.6, "mean_absolute_difference_in_changes_between_members_as_percent_of_their_mean_size": 11.7}, "RPBE against r²SCAN+rVV10": {"on_each_member's_sign": {"agree": 3, "disagree": 0}, "on_each_pair's_order": {"agree": 3, "disagree": 0}, "mean_difference": 0.0167, "mean_absolute_difference_as_percent_of_the_mean_size": 9.4, "mean_absolute_difference_in_changes_between_members_as_percent_of_their_mean_size": 44.2}}}, {"quantity": "the saddle's energy from the gas, in eV", "methods_and_checks": [{"for": ["HF"], "about": "Plane-wave PAW DFT on slabs in VASP 6.6.1, with no zero-point terms. A learned potential proposed the structures, r²SCAN+rVV10 converged them, and any other method is a single point on those. Where 17 saddles from the same search were set against experiments, mostly for small molecules on silicon and metals, r²SCAN+rVV10's energy from the gas was off by 0.38 eV on average (70% of their mean size), and too low in 16. Against seven measured activation energies of eliminations from silanes, halodisilanes and germanes in the gas, r²SCAN+rVV10 with zero-point terms was off by 0.18 eV on average (8%), and missed our mark on the changes between like reactions (0.28 eV off, or about 100% of their mean size). On those molecules ωB97M-V (7%) and CCSD(T) (5%) met our marks. The highest step of one atom's removal didn't predict the measured activation energies of eight whole etches of Si and SiO₂, and missed our mark. Three of those, all by halogens or their atoms, had a stage for which no path to a stable product was found, and the other five were off by 0.8 eV on average (about 80%). These checks, and any counts of repeated searches, are from calculations in our DFT code, another code. The quickest 26 of 28 steps that were searched afresh in both codes had the same sort of outcome, though in one a search found only a part of the path. Their r²SCAN+rVV10 barriers and other energies differed by a mean 0.018 eV (under 2%), and by at most 0.05 eV but for two reaction energies (0.13 and 0.28 eV), whose searches probably found different products. The other 2 weren't compared. RPBE has no dispersion term, so can put a state that dispersion binds, as it does a large adsorbed molecule, far too high. The methods' agreement is therefore also counted without it."}, {"for": ["H₂O", "none"], "about": "Plane-wave PAW DFT on slabs in VASP 6.6.1, with no zero-point terms. A learned potential proposed the structures, r²SCAN+rVV10 converged them, and any other method is a single point on those. Where 17 saddles from the same search were set against experiments, mostly for small molecules on silicon and metals, r²SCAN+rVV10's energy from the gas was off by 0.38 eV on average (70% of their mean size), and too low in 16. Against seven measured activation energies of eliminations from silanes, halodisilanes and germanes in the gas, r²SCAN+rVV10 with zero-point terms was off by 0.18 eV on average (8%), and missed our mark on the changes between like reactions (0.28 eV off, or about 100% of their mean size). On those molecules ωB97M-V (7%) and CCSD(T) (5%) met our marks. The highest step of one atom's removal didn't predict the measured activation energies of eight whole etches of Si and SiO₂, and missed our mark. Three of those, all by halogens or their atoms, had a stage for which no path to a stable product was found, and the other five were off by 0.8 eV on average (about 80%). These checks, and any counts of repeated searches, are from calculations in our DFT code, another code. The quickest 26 of 28 steps that were searched afresh in both codes had the same sort of outcome, though in one a search found only a part of the path. Their r²SCAN+rVV10 barriers and other energies differed by a mean 0.018 eV (under 2%), and by at most 0.05 eV but for two reaction energies (0.13 and 0.28 eV), whose searches probably found different products. The other 2 weren't compared. RPBE has no dispersion term, so can put a state that dispersion binds, as it does a large adsorbed molecule, far too high. The methods' agreement is therefore also counted without it. A value “on a cluster” is a hybrid's on the slab, corrected to the named method on a cluster that is cut from it, and so isn't independent of that hybrid's."}], "members": [{"member": "HF", "note": "Its own record lists a doubt.", "r²SCAN+rVV10": 0.11, "HSE06-D3(BJ)": 0.42, "rev-vdW-DF2": 0.12, "RPBE": 0.77}, {"member": "H₂O", "note": "Its own record lists a doubt.", "r²SCAN+rVV10": -0.48, "HSE06-D3(BJ)": -0.23, "rev-vdW-DF2": -0.41, "RPBE": 0.55, "ωB97M-V on a cluster": -0.2}, {"member": "none", "note": "Its own record lists a doubt.", "r²SCAN+rVV10": 0.95, "HSE06-D3(BJ)": 1.13, "rev-vdW-DF2": 0.87, "RPBE": 1.27, "ωB97M-V on a cluster": 1.13}], "agreement": {"margin": 0.03, "all methods but RPBE and ωB97M-V on a cluster": {"on_each_member's_sign": {"agree": 3, "disagree": 0}, "on_each_pair's_order": {"agree": 3, "disagree": 0}}, "all methods": {"on_each_member's_sign": {"agree": 2, "disagree": 1}, "on_each_pair's_order": {"agree": 3, "disagree": 0}}, "HSE06-D3(BJ) against r²SCAN+rVV10": {"on_each_member's_sign": {"agree": 3, "disagree": 0}, "on_each_pair's_order": {"agree": 3, "disagree": 0}, "mean_difference": 0.247, "mean_absolute_difference_as_percent_of_the_mean_size": 48.1, "mean_absolute_difference_in_changes_between_members_as_percent_of_their_mean_size": 9.1}, "rev-vdW-DF2 against r²SCAN+rVV10": {"on_each_member's_sign": {"agree": 3, "disagree": 0}, "on_each_pair's_order": {"agree": 3, "disagree": 0}, "mean_difference": 0.0, "mean_absolute_difference_as_percent_of_the_mean_size": 10.4, "mean_absolute_difference_in_changes_between_members_as_percent_of_their_mean_size": 10.5}, "RPBE against r²SCAN+rVV10": {"on_each_member's_sign": {"agree": 2, "disagree": 1}, "on_each_pair's_order": {"agree": 3, "disagree": 0}, "mean_difference": 0.67, "mean_absolute_difference_as_percent_of_the_mean_size": 130.5, "mean_absolute_difference_in_changes_between_members_as_percent_of_their_mean_size": 49.7}, "ωB97M-V on a cluster against r²SCAN+rVV10": {"on_each_member's_sign": {"agree": 2, "disagree": 0}, "on_each_pair's_order": {"agree": 1, "disagree": 0}, "mean_difference": 0.23, "mean_absolute_difference_as_percent_of_the_mean_size": 32.2, "mean_absolute_difference_in_changes_between_members_as_percent_of_their_mean_size": 7.0}}}, {"quantity": "the adsorption energy, in eV", "methods_and_checks": [{"for": ["HF"], "about": "Plane-wave PAW DFT on slabs in VASP 6.6.1, with no zero-point terms. A learned potential proposed the structures, r²SCAN+rVV10 converged them, and any other method is a single point on those. Where 17 saddles from the same search were set against experiments, mostly for small molecules on silicon and metals, r²SCAN+rVV10's energy from the gas was off by 0.38 eV on average (70% of their mean size), and too low in 16. Against seven measured activation energies of eliminations from silanes, halodisilanes and germanes in the gas, r²SCAN+rVV10 with zero-point terms was off by 0.18 eV on average (8%), and missed our mark on the changes between like reactions (0.28 eV off, or about 100% of their mean size). On those molecules ωB97M-V (7%) and CCSD(T) (5%) met our marks. The highest step of one atom's removal didn't predict the measured activation energies of eight whole etches of Si and SiO₂, and missed our mark. Three of those, all by halogens or their atoms, had a stage for which no path to a stable product was found, and the other five were off by 0.8 eV on average (about 80%). These checks, and any counts of repeated searches, are from calculations in our DFT code, another code. The quickest 26 of 28 steps that were searched afresh in both codes had the same sort of outcome, though in one a search found only a part of the path. Their r²SCAN+rVV10 barriers and other energies differed by a mean 0.018 eV (under 2%), and by at most 0.05 eV but for two reaction energies (0.13 and 0.28 eV), whose searches probably found different products. The other 2 weren't compared. RPBE has no dispersion term, so can put a state that dispersion binds, as it does a large adsorbed molecule, far too high. The methods' agreement is therefore also counted without it."}, {"for": ["H₂O", "none"], "about": "Plane-wave PAW DFT on slabs in VASP 6.6.1, with no zero-point terms. A learned potential proposed the structures, r²SCAN+rVV10 converged them, and any other method is a single point on those. Where 17 saddles from the same search were set against experiments, mostly for small molecules on silicon and metals, r²SCAN+rVV10's energy from the gas was off by 0.38 eV on average (70% of their mean size), and too low in 16. Against seven measured activation energies of eliminations from silanes, halodisilanes and germanes in the gas, r²SCAN+rVV10 with zero-point terms was off by 0.18 eV on average (8%), and missed our mark on the changes between like reactions (0.28 eV off, or about 100% of their mean size). On those molecules ωB97M-V (7%) and CCSD(T) (5%) met our marks. The highest step of one atom's removal didn't predict the measured activation energies of eight whole etches of Si and SiO₂, and missed our mark. Three of those, all by halogens or their atoms, had a stage for which no path to a stable product was found, and the other five were off by 0.8 eV on average (about 80%). These checks, and any counts of repeated searches, are from calculations in our DFT code, another code. The quickest 26 of 28 steps that were searched afresh in both codes had the same sort of outcome, though in one a search found only a part of the path. Their r²SCAN+rVV10 barriers and other energies differed by a mean 0.018 eV (under 2%), and by at most 0.05 eV but for two reaction energies (0.13 and 0.28 eV), whose searches probably found different products. The other 2 weren't compared. RPBE has no dispersion term, so can put a state that dispersion binds, as it does a large adsorbed molecule, far too high. The methods' agreement is therefore also counted without it. A value “on a cluster” is a hybrid's on the slab, corrected to the named method on a cluster that is cut from it, and so isn't independent of that hybrid's."}], "members": [{"member": "HF", "note": "Its own record lists a doubt.", "r²SCAN+rVV10": -1.43, "HSE06-D3(BJ)": -1.29, "rev-vdW-DF2": -1.34, "RPBE": -0.65}, {"member": "H₂O", "note": "Its own record lists a doubt.", "r²SCAN+rVV10": -1.39, "HSE06-D3(BJ)": -1.27, "rev-vdW-DF2": -1.29, "RPBE": -0.58}, {"member": "none", "note": "Its own record lists a doubt.", "r²SCAN+rVV10": -0.73, "HSE06-D3(BJ)": -0.66, "rev-vdW-DF2": -0.69, "RPBE": -0.35}], "agreement": {"margin": 0.03, "all methods but RPBE": {"on_each_member's_sign": {"agree": 3, "disagree": 0}, "on_each_pair's_order": {"agree": 2, "disagree": 0, "too_close_to_tell": 1}}, "all methods": {"on_each_member's_sign": {"agree": 3, "disagree": 0}, "on_each_pair's_order": {"agree": 2, "disagree": 0, "too_close_to_tell": 1}}, "HSE06-D3(BJ) against r²SCAN+rVV10": {"on_each_member's_sign": {"agree": 3, "disagree": 0}, "on_each_pair's_order": {"agree": 2, "disagree": 0, "too_close_to_tell": 1}, "mean_difference": 0.11, "mean_absolute_difference_as_percent_of_the_mean_size": 9.3, "mean_absolute_difference_in_changes_between_members_as_percent_of_their_mean_size": 10.0}, "rev-vdW-DF2 against r²SCAN+rVV10": {"on_each_member's_sign": {"agree": 3, "disagree": 0}, "on_each_pair's_order": {"agree": 3, "disagree": 0}, "mean_difference": 0.0767, "mean_absolute_difference_as_percent_of_the_mean_size": 6.5, "mean_absolute_difference_in_changes_between_members_as_percent_of_their_mean_size": 8.6}, "RPBE against r²SCAN+rVV10": {"on_each_member's_sign": {"agree": 3, "disagree": 0}, "on_each_pair's_order": {"agree": 3, "disagree": 0}, "mean_difference": 0.657, "mean_absolute_difference_as_percent_of_the_mean_size": 55.5, "mean_absolute_difference_in_changes_between_members_as_percent_of_their_mean_size": 61.4}}}, {"quantity": "the reaction energy, in eV", "methods_and_checks": [{"for": ["HF"], "about": "Plane-wave PAW DFT on slabs in VASP 6.6.1, with no zero-point terms. A learned potential proposed the structures, r²SCAN+rVV10 converged them, and any other method is a single point on those. Where 17 saddles from the same search were set against experiments, mostly for small molecules on silicon and metals, r²SCAN+rVV10's energy from the gas was off by 0.38 eV on average (70% of their mean size), and too low in 16. Against seven measured activation energies of eliminations from silanes, halodisilanes and germanes in the gas, r²SCAN+rVV10 with zero-point terms was off by 0.18 eV on average (8%), and missed our mark on the changes between like reactions (0.28 eV off, or about 100% of their mean size). On those molecules ωB97M-V (7%) and CCSD(T) (5%) met our marks. The highest step of one atom's removal didn't predict the measured activation energies of eight whole etches of Si and SiO₂, and missed our mark. Three of those, all by halogens or their atoms, had a stage for which no path to a stable product was found, and the other five were off by 0.8 eV on average (about 80%). These checks, and any counts of repeated searches, are from calculations in our DFT code, another code. The quickest 26 of 28 steps that were searched afresh in both codes had the same sort of outcome, though in one a search found only a part of the path. Their r²SCAN+rVV10 barriers and other energies differed by a mean 0.018 eV (under 2%), and by at most 0.05 eV but for two reaction energies (0.13 and 0.28 eV), whose searches probably found different products. The other 2 weren't compared. RPBE has no dispersion term, so can put a state that dispersion binds, as it does a large adsorbed molecule, far too high. The methods' agreement is therefore also counted without it. A relay comes back unchanged, so it can't change this energy. Any differences here only show which forms of the surface and the product each case's search found."}, {"for": ["H₂O", "none"], "about": "Plane-wave PAW DFT on slabs in VASP 6.6.1, with no zero-point terms. A learned potential proposed the structures, r²SCAN+rVV10 converged them, and any other method is a single point on those. Where 17 saddles from the same search were set against experiments, mostly for small molecules on silicon and metals, r²SCAN+rVV10's energy from the gas was off by 0.38 eV on average (70% of their mean size), and too low in 16. Against seven measured activation energies of eliminations from silanes, halodisilanes and germanes in the gas, r²SCAN+rVV10 with zero-point terms was off by 0.18 eV on average (8%), and missed our mark on the changes between like reactions (0.28 eV off, or about 100% of their mean size). On those molecules ωB97M-V (7%) and CCSD(T) (5%) met our marks. The highest step of one atom's removal didn't predict the measured activation energies of eight whole etches of Si and SiO₂, and missed our mark. Three of those, all by halogens or their atoms, had a stage for which no path to a stable product was found, and the other five were off by 0.8 eV on average (about 80%). These checks, and any counts of repeated searches, are from calculations in our DFT code, another code. The quickest 26 of 28 steps that were searched afresh in both codes had the same sort of outcome, though in one a search found only a part of the path. Their r²SCAN+rVV10 barriers and other energies differed by a mean 0.018 eV (under 2%), and by at most 0.05 eV but for two reaction energies (0.13 and 0.28 eV), whose searches probably found different products. The other 2 weren't compared. RPBE has no dispersion term, so can put a state that dispersion binds, as it does a large adsorbed molecule, far too high. The methods' agreement is therefore also counted without it. A value “on a cluster” is a hybrid's on the slab, corrected to the named method on a cluster that is cut from it, and so isn't independent of that hybrid's. A relay comes back unchanged, so it can't change this energy. Any differences here only show which forms of the surface and the product each case's search found."}], "members": [{"member": "HF", "note": "Its own record lists a doubt. It's to the lowest product found. The path's own is -1.42 eV in r²SCAN+rVV10.", "r²SCAN+rVV10": -1.5, "HSE06-D3(BJ)": -1.31, "rev-vdW-DF2": -1.31, "RPBE": -0.85}, {"member": "H₂O", "note": "Its own record lists a doubt. It's to the lowest product found. The path's own is -1.44 eV in r²SCAN+rVV10.", "r²SCAN+rVV10": -1.5, "HSE06-D3(BJ)": -1.31, "rev-vdW-DF2": -1.31, "RPBE": -0.85}, {"member": "none", "note": "Its own record lists a doubt.", "r²SCAN+rVV10": -1.46, "HSE06-D3(BJ)": -1.28, "rev-vdW-DF2": -1.28, "RPBE": -0.83, "ωB97M-V on a cluster": -1.48}], "agreement": {"margin": 0.03, "all methods but RPBE and ωB97M-V on a cluster": {"on_each_member's_sign": {"agree": 3, "disagree": 0}, "on_each_pair's_order": {"agree": 0, "disagree": 0, "too_close_to_tell": 3}}, "all methods": {"on_each_member's_sign": {"agree": 3, "disagree": 0}, "on_each_pair's_order": {"agree": 0, "disagree": 0, "too_close_to_tell": 3}}, "HSE06-D3(BJ) against r²SCAN+rVV10": {"on_each_member's_sign": {"agree": 3, "disagree": 0}, "on_each_pair's_order": {"agree": 0, "disagree": 0, "too_close_to_tell": 3}, "mean_difference": 0.187, "mean_absolute_difference_as_percent_of_the_mean_size": 12.6, "mean_absolute_difference_in_changes_between_members_as_percent_of_their_mean_size": null}, "rev-vdW-DF2 against r²SCAN+rVV10": {"on_each_member's_sign": {"agree": 3, "disagree": 0}, "on_each_pair's_order": {"agree": 0, "disagree": 0, "too_close_to_tell": 3}, "mean_difference": 0.187, "mean_absolute_difference_as_percent_of_the_mean_size": 12.6, "mean_absolute_difference_in_changes_between_members_as_percent_of_their_mean_size": null}, "RPBE against r²SCAN+rVV10": {"on_each_member's_sign": {"agree": 3, "disagree": 0}, "on_each_pair's_order": {"agree": 0, "disagree": 0, "too_close_to_tell": 3}, "mean_difference": 0.643, "mean_absolute_difference_as_percent_of_the_mean_size": 43.3, "mean_absolute_difference_in_changes_between_members_as_percent_of_their_mean_size": null}}}]}